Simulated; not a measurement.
{"formula": "MgMn3Cl8", "space_group": "R-3m", "property": "band gap and magnetic moments under pressure", "method": {"name": "r²SCAN+U+rVV10 (U = 1.7 eV on Mn), from cells of slightly less and more volume with the shape and atoms relaxed, at 0 K", "program": "dft", "known_error": "In our tests of r²SCAN on nine mostly stiff crystals without moments, the gap's dE/d ln V was on average 1.0 eV from the measured one and its dE/dP 7 meV per GPa, though a soft crystal's error per GPa can be many times that, and those tests say nothing of a magnet's slopes."}, "notes": ["Its molecules, chains or layers are only weakly bound to one another, so the modulus, and any slope per GPa, is rough.", "The remaining notes are on the crystal's structure and ground state.", "In our tests on five chlorides and bromides, the gap in r²SCAN with a U was up to 1.5 eV too narrow.", "r²SCAN+U+rVV10 can choose the wrong magnetic order, or give one to a crystal that really has none."], "values": {"gap_slope_with_pressure_meV_per_GPa": -65.4, "gap_slope_with_log_volume_eV": 1.36, "least_direct_gap_slope_with_log_volume_eV": 1.36, "log_moment_slope_with_log_volume": 0.01, "hydrostatic_bulk_modulus_GPa": 20.8}, "structure": {"cell": {"a": 7.35, "c": 17.452}, "sites": [["Mg", "3a", 0, 0, 0], ["Mn", "9e", 0.5, 0, 0], ["Cl", "6c", 0, 0, 0.2536], ["Cl", "18h", 0.1645, 0.8355, 0.0792]], "relaxed_in": "r²SCAN+U+rVV10 (U = 1.7 eV on Mn)", "starting_structure": "a calculated one from the Alexandria database"}, "ground_state": {"method": "r²SCAN+U+rVV10", "program": "dft", "energy_above_hull_meV_per_atom": 1, "band_gap_eV": 4.07, "magnetic_order": "antiferromagnetic"}, "notes_on_the_results": {"notes": ["With 2% less and more volume (steps of 0.02 in ln V), and the shape and atoms relaxed, in the same magnetic order, the pressure changes by +0.46 and −0.37 GPa, which is a bulk modulus of 20.8 GPa. Each 1% of volume changes a by 0.15% and c by 0.69%.", "The r²SCAN+U+rVV10 gap changes by −28 meV when squeezed and by +26 meV when stretched, so dE/d ln V is 1.36 eV and dE/dP is −65.4 meV per GPa.", "The gap stays direct, so the least direct gap has nearly the same slope.", "The integral of the spin density's size, which is 1.25 μB per atom, changes by −0.02% when squeezed and by +0.02% when stretched, so d ln m/d ln V is 0.01.", "The remaining notes are on the crystal's structure and ground state.", "The crystal's relaxation began in space group C2/m with 12 atoms in the primitive cell, and ended within 0.03 Å of the higher symmetry of space group R-3m."]}, "run_times": {"this_property": ["r²SCAN+U+rVV10 relaxation in a fixed cell, 9 runs (24 atoms, 75 k-points, spin-polarised): from 18 s (1 step) to 59 s (4 steps) on 16 vCPUs (Intel Xeon), summing to 5.3 min.", "r²SCAN+U+rVV10 single point with band energies, 3 runs (24 atoms, 75 k-points, bands at 14 k-points, spin-polarised): 23 to 37 s each on 16 vCPUs (Intel Xeon), summing to 87 s.", "Together these used 1.8 vCPU-hours."]}}